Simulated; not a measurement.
{"formula": "La5P4O", "space_group": "I4", "property": "Bader charges", "method": {"name": "r²SCAN+rVV10, with Bader's analysis of the density", "program": "our DFT code", "known_error": "In our tests on over 100 crystals, our DFT code's and VASP's mean charges of an element differed by 0.01 e in the median, and by about 0.3 e at most, in perchlorates, where our DFT code's match a calculation with all the electrons."}, "notes": ["A Bader charge is not an oxidation state: in a salt it's usually smaller, and in an alloy it also counts how the atoms share the space.", "Our own script averages the atoms' charges, and gives any maximum of the density on a bond between two like atoms of a non-metal or metalloid to those atoms.", "Electrons between the atoms, as in an electride, count as an atom's unless the density has a maximum there."], "structure": {"cell": {"a": 9.29, "c": 5.978}, "sites": [["La", "2a", 0, 0, 0], ["La", "8c", 0.0962, 0.2896, 0.4483], ["P", "8c", 0.0954, 0.3, 0.9483], ["O", "2a", 0, 0, 0.3888]], "relaxed_in": "r²SCAN+rVV10", "starting_structure": "a calculated one from the Alexandria database"}, "values": {"mean_charges_e": {"La": 1.69, "P": -1.75, "O": -1.43}, "mean_basin_volumes_Å3": {"La": 22.5, "P": 31.7, "O": 18.6}}, "ground_state": {"method": "r²SCAN+rVV10", "program": "our DFT code", "energy_above_hull_meV_per_atom": 50, "magnetic_order": "none"}, "run_times": {"this_property": ["Our DFT code, r²SCAN+rVV10 single point with Bader charges (10 atoms, 360 k-points): 19 s on 16 vCPUs (AMD EPYC)."]}}